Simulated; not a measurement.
{"formula": "SrTaF7", "space_group": "P2_1/m", "property": "point defect", "of": {"defect": "S on F's site", "site": ["F", "2e", 0.1671, 0.25, 0.9542]}, "method": {"name": "r²SCAN supercell at one k-point, searched from several starting structures in PBEsol, corrected for its size, and set against HSE06's band edges", "program": "VASP 6.6.1, with our DFT code for the band edges and the permittivity, and pydefect 0.10.1 for the correction", "known_error": "Twenty-four acceptors' levels were 0.26 eV from measured ones on average, and mostly too deep; formation energies were 0.5 eV off for Schottky and Frenkel pairs, nearly all in halides, and a like calculation of neutral oxygen vacancies was 0.8 eV off."}, "notes": ["The band edges are HSE06's, by our DFT code, 7.8 eV apart. Aligned by the mean electrostatic potential, HSE06's valence-band top lies 1.09 eV below r²SCAN's, and its conduction-band bottom 0.49 eV above r²SCAN's, whose gap is 6.26 eV with the supercell's settings. These values leave out spin–orbit coupling, which narrows the ground state's gap by 0.04 eV. Unless it is said below, a deep level stays put while those edges move, so its depth changes by that edge's shift.", "Only the nearest neighbours are listed, so longer bonds may be left out.", "The remaining notes are on the crystal's structure and ground state.", "The gap of a halide in r²SCAN is typically 25 to 35% too narrow, by our tests."], "caution": "Some of these results are doubtful; see the notes after them.", "structure": {"cell": {"a": 4.875, "b": 7.218, "c": 6.718, "beta": 94.29}, "sites": [["Sr", "2e", 0.031, 0.25, 0.3169], ["Ta", "2e", 0.4644, 0.25, 0.7817], ["F", "2e", 0.1671, 0.25, 0.9542], ["F", "2e", 0.5837, 0.25, 0.5053], ["F", "2e", 0.649, 0.25, 0.0514], ["F", "4f", 0.1923, 0.0758, 0.6412], ["F", "4f", 0.3239, 0.5264, 0.2155]], "relaxed_in": "r²SCAN", "starting_structure": "a calculated one from the Materials Project"}, "values": {"stable_charges": null, "transition_levels": null, "formation_energy_with_fermi_level_at_valence_band_top_eV": null, "formation_energy_with_fermi_level_in_mid_gap_eV": null}, "ground_state": {"method": "r²SCAN", "program": "our DFT code", "energy_above_hull_meV_per_atom": 0, "magnetic_order": "none"}, "notes_on_the_results": {"notes": ["Charges from +3 to −1 were calculated, in a supercell of 72 atoms whose images lie 9.9 Å apart. There, at one mean-value k-point, away from Γ, VASP relaxed 16 defect structures with PBEsol, and then, with r²SCAN, the best at each charge that the defect held. A relaxation stops, often at its first step in the second functional, once it is predicted to gain under 4 meV more in the first or 8 meV in the second, and that gain is counted. One that runs out of steps may have up to 50 meV left. The size correction (after Kumagai and Oba) uses a static permittivity of 7.7 to 8.6 by axis. Of three sites it is on the one that is lowest at a charge of −1, by 0.05 and 0.18 eV in PBEsol. Its other charges were started only there, and on another site its levels may differ. Of the five sites that F has, only three were calculated.", "The defect's levels aren't settled, since at a charge of +3 the whole cell rearranged. Started from the same rearrangement, the perfect supercell gains nothing that matters in PBEsol, so the rearrangement is the defect's own, and reaches too far for this cell.", "The study goes on without counting those runs of the defect, so none of the numbers below is settled. As the Fermi level rises through the gap, the defect's charge goes from +3 to +1, then 0, then −1. (+3/+1) lies 2.91 eV above the valence-band top and 4.94 eV below the conduction-band bottom. It takes more than one electron at once (negative U), and there the charge +2 lies 0.20 eV higher. (+1/0) lies 3.99 eV above the valence-band top and 3.86 eV below the conduction-band bottom. (0/−1) lies 4.79 eV above the valence-band top and 3.06 eV below the conduction-band bottom. A missing state could only deepen the acceptor level.", "At a charge of −1, it has 1 Ta at 2.29 Å, 3 F at 2.65 to 2.73 Å and 1 Sr at 2.83 Å, where F had 1 Ta at 1.92 Å, 3 F at 2.46 to 2.66 Å and 1 Sr at 2.57 Å, and lies 0.5 Å off the site. At a charge of 0, with one unpaired electron and 76% of the atoms' spin on one S, it has 1 Ta at 2.37 Å, 5 F at 2.53 to 2.77 Å and 1 Sr at 2.88 Å, where F had 1 Ta at 1.92 Å, 3 F at 2.39 to 2.66 Å and 1 Sr at 2.57 Å, and lies 0.7 Å off the site. At a charge of +1, it has 1 F at 1.74 Å, where F had 1 Ta at 1.92 Å and 1 Sr at 2.57 Å (of which 1 Sr is now 2.95 Å away and 1 Ta is now 2.56 Å away), and lies 1.3 Å off the site. At a charge of +3, it has 2 F at 1.59 Å, where F had 1 Ta at 1.92 Å and 1 Sr at 2.57 Å (of which 1 Sr is now 3.62 Å away and 1 Ta is now 2.58 Å away), and lies 1.5 Å off the site, and 2 F atoms have moved 1.1 Å towards the defect's site.", "Formation energy, not settled: 2.53 eV with the Fermi level in mid-gap (−7.21 eV at the valence-band top and −0.46 eV at the conduction-band bottom), under the conditions of growth that favour the defect most, with chemical potentials, counted from the elements at 0 K, of 0.00 eV for S and −3.59 eV for F, in equilibrium with elemental S, solid SrF₂ from the Materials Project and solid TaS₃. Where the energy is below zero, the defect would form until it had moved the Fermi level.", "At a charge of −1 the defect can capture a hole from the valence-band top, which frees 4.79 eV. Its luminescence isn't settled, since its levels aren't, so these numbers are only for information. The atoms then move, by 7.3 amu^½ Å in mass-weighted distance, and give 1.52 eV to phonons, so the emission peaks at 3.26 eV. Of that relaxation, 0.58 eV is the correction for the cell's size, mostly for the ions' polarisation beyond it. The motion and its forces are only those within the cell. By the forces that set off that motion, the phonons' mean energy is 40 meV, and so the Huang–Rhys factor is 38. That makes the band 0.58 eV wide at half its height in the cold, and 0.72 eV at 300 K. The two states' parabolas cross 1.7 eV up, which is the classical barrier to capture without light. Any error in HSE06's gap passes into these energies.", "At a charge of +3 at least one starting structure didn't settle, or rearranged the whole cell, and is left out.", "These further numbers aren't settled. Another state at a charge of +3 isn't counted, since the whole cell rearranged. If it is counted, then by r²SCAN's own states, at +3, +2, +1, 0 and −1, the uncounted state at a charge of +3 misses being stable by 0.15 eV."]}, "run_times": {"this_property": ["Our DFT code, r²SCAN single point (18 atoms, 40 k-points): 8 s on 4 vCPUs (AMD EPYC).", "Our DFT code, HSE06 single point with band energies (18 atoms, 24 k-points, bands at 2 k-points): 48 s on 16 vCPUs (AMD EPYC).", "Our DFT code, r²SCAN single point with band energies (18 atoms, 72 k-points, bands at 4 k-points): 11 s on 4 vCPUs (AMD EPYC).", "Our DFT code, r²SCAN DFPT Γ-point phonons, permittivity and Born charges with their ground state (18 atoms, 40 k-points, further k-points of its own for the field's response): 30 s on 16 vCPUs (AMD EPYC).", "pydefect, finite-size charge corrections, 20 runs: 1 to 3 s each on 4 vCPUs, summing to 45 s.", "Its runs, timed or not, include those on the perfect crystal, and any on an element, but not those behind its hull of competing phases."]}}